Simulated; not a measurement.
{"formula": "Na2CeBiSe4", "space_group": "P2/m", "property": "refractive index and optical absorption", "method": {"name": "r²SCAN+rVV10 by independent particles, moved to HSE06's gap, without excitons, local fields, phonons or spin–orbit coupling", "program": "dft", "known_error": "In our test on PbTe, whose gap spin–orbit coupling nearly closes, this method falsely made it a solar cell of 28% efficiency."}, "notes": ["Spin–orbit coupling, which is left out, splits a partly filled f shell, and may change the gap and this spectrum markedly.", "The onsets share the error of HSE06's gap. We have no test on such magnets, and in our tests on 44 magnetic insulators of 3d metals HSE06 missed the measured gap by 0.7 eV on average.", "Coordinates of k are in the reciprocal axes of the conventional cell.", "The remaining notes are on the crystal's structure and ground state.", "r²SCAN leaves the 4f electron of trivalent Ce at the Fermi level, which can make an insulator a metal. A partly filled 4f shell has several states in r²SCAN, and a calculation can end in one that is up to 0.1 eV per atom above the lowest.", "The ground state's two gaps alone don't show whether spin–orbit coupling has inverted the bands.", "Beside the open 4f shell of trivalent Ce, Eu or Yb, the gap in r²SCAN+rVV10 usually opens at the 4f levels, and was 4 to 8 times too narrow in our tests on five oxides.", "With spin–orbit coupling a gap in r²SCAN+rVV10 is usually too narrow, unless the bands are inverted, so it needn't be nearer the real one than the gap without.", "r²SCAN+rVV10 can choose the wrong magnetic order, or give one to a crystal that really has none."], "caution": "Some of these results are doubtful; see the notes after them.", "values": {"refractive_index_at_long_wavelengths": 2.46, "electronic_permittivity": 6.05, "refractive_index_at_589_nm": 2.59, "refractive_index_at_589_nm_by_polarisation": {"nearly perpendicular to the ab plane": 2.47, "at 4° from a": 2.63, "along b": 2.67}, "birefringence_at_long_wavelengths": 0.161, "birefringence_at_589_nm": 0.201, "abbe_number": null, "onset_of_direct_absorption_at_1_per_μm_eV": 2.85, "onset_above_band_gap_eV": 0.68, "onset_of_direct_absorption_at_10_per_μm_eV": 4.35, "direct_absorption_at_589_nm_per_μm": 0, "efficiency_of_an_ideal_solar_cell_0.5_μm_thick_by_direct_absorption_percent": 4.5}, "structure": {"cell": {"a": 7.344, "b": 4.243, "c": 7.329, "beta": 109.53}, "sites": [["Na", "1a", 0, 0, 0], ["Na", "1e", 0.5, 0.5, 0], ["Ce", "1f", 0, 0.5, 0.5], ["Bi", "1g", 0.5, 0, 0.5], ["Se", "2m", 0.2497, 0, 0.7412], ["Se", "2n", 0.2552, 0.5, 0.258]], "relaxed_in": "r²SCAN+rVV10", "starting_structure": "a calculated one from the Alexandria database"}, "ground_state": {"method": "r²SCAN+rVV10", "program": "dft", "energy_above_hull_meV_per_atom": 2, "magnetic_order": "ferromagnetic", "kind_of_order_is_decided_in_this_method": false}, "notes_on_the_results": {"notes": ["Spin–orbit coupling takes much of r²SCAN+rVV10's gap, so this spectrum, which lacks it, may be far from the real one.", "Every transition is moved up by 1.77 eV, which makes the least direct gap 2.47 eV, as in HSE06. The band gap in HSE06 is 2.17 eV, and without a phonon or the flip of a spin nothing is absorbed between the two. The spectrum's run in the DFT code moved the transitions up by 1.78 eV, and our own script moved them from there to HSE06's direct gap, keeping their dipoles and finding the change in ε₁ by the Kramers–Kronig relation.", "The transition across r²SCAN+rVV10's least direct gap, at the zone-boundary point k = (0.5, 0, 0), is weak: its Kane energy 2|p|²/m is 0.04 eV, as a mean over polarisations. The first transition at that point whose mean Kane energy is 1 eV or more lies 1.51 eV higher.", "Direct absorption that is under 1 per μm, but can still matter in a thick piece, begins at the least direct gap of 2.47 eV.", "Some polarisation reaches 1 per μm at 2.70 eV, but from 2.99 to 3.68 eV none does, and only at 4.18 eV do they all. The first polarisation lies along b and the last at 4° from c, 90° apart. In between, the strongest absorption falls back to 0.43 per μm, at 3.02 eV.", "Up to 9 eV, the mean ε₂, smoothed by 0.1 eV, has peaks of 16 at 5.4 eV and 5.8 at 8.5 eV.", "The mean index rises by 0.1155 from 656 to 486 nm, for an Abbe number of 13.8, which doesn't count, since the crystal absorbs at or near those wavelengths.", "The mean indices, the absorption, its onsets and the efficiency are from n and k averaged over the three principal polarisations, whose permittivities are the eigenvalues of the complex tensor. The electronic permittivity is the mean of those eigenvalues in the static limit, and so needn't be the mean index squared.", "Sunlight (AM1.5G) offers 11.2 mA/cm² above the band gap of 2.17 eV, of which a film 500 nm thick on a mirror, with no reflection at its front, absorbs 2.7 by direct transitions. With only the radiative loss of a perfect absorber with that gap, a film's efficiency would be 4.5%. That is as uncertain as the absorption near the edge.", "The shift exceeds the gap that it corrects, so the strength of the absorption near the edge is uncertain. Where that absorption is strong, the index is uncertain too, even at long wavelengths. In a magnet one shift for all transitions is crude, and those within an ion's own shell, which colour many such crystals, are missing. With Bi, spin–orbit coupling could lower the edge by anything from almost nothing to about 1.2 eV, and no value from this spectrum is corrected for that. If p, d or f levels of Bi form a band edge, spin–orbit coupling mixes them, which can brighten a weak or forbidden transition, though not one that parity forbids, and can shrink the spread between polarisations. r²SCAN+rVV10 misplaces the f levels of Ce, so the transitions from or to them are unreliable.", "A weaker band lies below the main absorption, and the onset at 1 per μm may be either's.", "The remaining notes are on the crystal's structure and ground state.", "The magnetic order is undecided, since the lowest states are too close to rank with confidence.", "The magnetic order is in doubt, since the runs that ranked the orders may have filled the orbitals differently."]}, "run_times": {"this_property": ["HSE06 single point with band energies, 2 runs (8 atoms, 45 k-points, bands at 7 k-points, spin-polarised): 8.1 to 9.1 min each on 16 vCPUs (Intel Xeon).", "PBEsol+U single point (8 atoms, 12 k-points, spin-polarised): 53 s on 4 vCPUs (Intel Xeon).", "PBEsol+U single point (8 atoms, 12 k-points, spin-polarised): 8 s on 16 vCPUs (Intel Xeon).", "PBEsol+U search for the lowest filling of the orbitals (8 atoms, 12 k-points, spin-polarised, light settings): 32 s on 4 vCPUs (Intel Xeon).", "r²SCAN+rVV10 single point with independent-particle optics, 2 runs (8 atoms, 200 k-points, spin-polarised): 85 s (1 k-point for the optics, 25 empty bands) and 7.2 min (52 empty bands, k·p interpolation between the k-points) on 16 vCPUs (Intel Xeon).", "Together these used 7.0 vCPU-hours.", "Of these, the runs added for an absorption spectrum (methods run: r²SCAN+rVV10) used 2.3 vCPU-hours.", "A calculation may also rest on runs that weren't added for it."]}}